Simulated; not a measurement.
{"formula": "Sr2RuO5", "space_group": "Pnma", "property": "phonon spectrum", "method": {"name": "harmonic phonons by finite displacements in r²SCAN", "program": "Our DFT code for the forces and phonopy 4.13 for the dynamical matrices, with our own scripts for the force constants, their interpolation and the sums", "known_error": "In our tests of r²SCAN, 11 of 136 crystals with a measured structure had an imaginary mode, and in 7 crystals whose lowest mode was at 20i to 73i cm⁻¹, VASP's lay within 9 cm⁻¹ of it. Those tests had phonopy's usual interpolation, and not this one, which hasn't been tested against measurement. It's least sure for the softest sound waves, which it can make too stiff or too soft, above all in layers, chains or molecules."}, "notes": ["The force constants are from frozen waves at 8 distinct wavevectors, on a superlattice that is at least 11 Å across.", "The k-mesh stands for a supercell 42 Å across, and not the 48 or more that we aim at in a metal, to keep within our limits on one calculation's memory and time.", "Its magnetic state has less symmetry than its space group, as has any distortion that comes with it, which can split modes, and where it makes two kinds of one named point, the softer is listed.", "The zone's boundary is listed only where a wave doubles the cell.", "A negative frequency is an imaginary one.", "Wavevectors q are in the reciprocal axes of the conventional cell.", "The remaining notes are on the crystal's structure and ground state.", "r²SCAN can choose the wrong magnetic order, or give one to a crystal that really has none."], "caution": "Some of these results are doubtful; see the notes after them.", "values": {"has_imaginary_modes": true, "most_imaginary_frequency_cm-1": -164, "most_imaginary_at": "Γ", "highest_frequency_cm-1": 749, "optical_frequencies_at_gamma_cm-1": [-164, -157, -22, 51, 59, 59, 67, 69, 70, 75, 87, 90, 98, 98, 98, 100, 105, 107, 117, 122, 128, 129, 129, 132, 132, 137, 140, 143, 146, 153, 156, 160, 161, 164, 164, 166, 167, 168, 182, 184, 186, 213, 218, 220, 243, 244, 261, 279, 290, 292, 293, 294, 299, 301, 305, 312, 327, 328, 331, 336, 340, 346, 362, 385, 393, 409, 413, 413, 416, 416, 422, 455, 458, 502, 503, 537, 539, 559, 571, 574, 578, 598, 605, 610, 645, 647, 650, 657, 671, 704, 723, 746, 748], "frequencies_at_zone_boundary_cm-1": {"q = (0, 0, 1/2)": [-160, -160, -33, -33, 41, 41, 46, 46, 65, 65, 75, 75, 79, 79, 93, 93, 95, 95, 104, 104, 113, 113, 119, 119, 125, 125, 134, 134, 141, 141, 144, 144, 149, 149, 157, 157, 163, 163, 165, 165, 183, 183, 196, 196, 220, 220, 228, 228, 253, 253, 283, 283, 293, 293, 296, 296, 302, 302, 318, 318, 331, 331, 337, 337, 354, 354, 389, 389, 413, 413, 415, 415, 417, 417, 458, 458, 503, 503, 538, 538, 564, 564, 574, 574, 602, 602, 631, 631, 651, 651, 661, 661, 711, 711, 749, 749], "q = (1/2, 0, 1/2)": [-109, -109, -60, -60, 9, 9, 64, 64, 73, 73, 77, 77, 81, 81, 89, 89, 96, 96, 113, 113, 116, 116, 120, 120, 122, 122, 126, 126, 138, 138, 141, 141, 147, 147, 163, 163, 167, 167, 168, 168, 179, 179, 194, 194, 214, 214, 223, 223, 261, 261, 268, 268, 286, 286, 289, 289, 306, 306, 319, 319, 322, 322, 355, 355, 385, 385, 388, 388, 404, 404, 408, 408, 416, 416, 456, 456, 506, 506, 555, 555, 570, 570, 582, 582, 595, 595, 607, 607, 647, 647, 667, 667, 721, 721, 743, 743], "q = (1/2, 0, 0)": [-108, -108, -70, -70, 32, 32, 63, 63, 69, 69, 74, 74, 87, 87, 96, 96, 99, 99, 107, 107, 109, 109, 116, 116, 119, 119, 126, 126, 143, 143, 146, 146, 157, 157, 160, 160, 163, 163, 166, 166, 178, 178, 190, 190, 216, 216, 223, 223, 261, 261, 269, 269, 286, 286, 291, 291, 306, 306, 317, 317, 322, 322, 361, 361, 386, 386, 387, 387, 398, 398, 411, 411, 415, 415, 456, 456, 506, 506, 557, 557, 570, 570, 580, 580, 595, 595, 610, 610, 647, 647, 664, 664, 726, 726, 739, 739], "q = (0, 1/2, 0)": [-89, -40, 62, 65, 70, 71, 72, 72, 80, 82, 85, 90, 90, 93, 93, 95, 104, 105, 111, 116, 120, 120, 122, 123, 128, 128, 130, 130, 141, 144, 148, 149, 150, 151, 154, 155, 177, 178, 185, 194, 201, 201, 218, 218, 226, 228, 236, 238, 250, 250, 252, 260, 294, 294, 294, 295, 318, 318, 324, 327, 350, 352, 358, 363, 365, 369, 373, 382, 382, 385, 399, 408, 446, 446, 447, 447, 520, 522, 530, 534, 579, 581, 582, 583, 632, 634, 635, 639, 650, 650, 680, 685, 690, 692, 704, 704], "q = (0, 1/2, 1/2)": [-60, -60, 50, 50, 69, 69, 75, 75, 77, 77, 82, 82, 95, 95, 103, 103, 110, 110, 112, 112, 119, 119, 123, 123, 129, 129, 130, 130, 143, 143, 147, 147, 157, 157, 158, 158, 184, 184, 190, 190, 192, 192, 213, 213, 229, 229, 235, 235, 244, 244, 252, 252, 298, 298, 302, 302, 316, 316, 324, 324, 352, 352, 362, 362, 366, 366, 382, 382, 385, 385, 393, 393, 447, 447, 450, 450, 520, 520, 532, 532, 578, 578, 583, 583, 635, 635, 639, 639, 649, 649, 674, 674, 697, 697, 704, 704], "q = (1/2, 1/2, 1/2)": [-34, -34, -34, -34, 83, 83, 84, 84, 87, 87, 88, 88, 100, 100, 101, 101, 110, 110, 111, 111, 114, 114, 120, 120, 127, 127, 129, 129, 134, 134, 140, 140, 169, 169, 170, 170, 177, 177, 181, 181, 191, 191, 192, 192, 236, 236, 238, 238, 246, 246, 254, 254, 294, 294, 301, 301, 310, 310, 315, 315, 357, 357, 364, 364, 365, 365, 368, 368, 398, 398, 404, 404, 444, 444, 445, 445, 522, 522, 532, 532, 579, 579, 588, 588, 630, 630, 638, 638, 663, 663, 664, 664, 702, 702, 702, 702], "q = (1/2, 1/2, 0)": [-22, -22, 28, 28, 79, 79, 81, 81, 88, 88, 89, 89, 99, 99, 100, 100, 103, 103, 105, 105, 115, 115, 120, 120, 123, 123, 127, 127, 138, 138, 142, 142, 168, 168, 169, 169, 176, 176, 185, 185, 194, 194, 194, 194, 236, 236, 236, 236, 243, 243, 249, 249, 297, 297, 302, 302, 311, 311, 314, 314, 357, 357, 364, 364, 366, 366, 368, 368, 400, 400, 405, 405, 443, 443, 445, 445, 522, 522, 532, 532, 579, 579, 587, 587, 631, 631, 639, 639, 664, 664, 667, 667, 699, 699, 700, 700]}, "dispersion_cm-1": {"(ζ, 0, 0)": {"ζ = 0": [-164, -157, -22, 0, 0, 0, 51, 59, 59, 67, 69, 70, 75, 87, 90, 98, 98, "…", 671, 704, 723, 746, 748], "ζ = 1/4*": [-138, -136, -59, 31, 32, 37, 45, 55, 59, 68, 72, 75, 83, 90, 92, "…", 671, 709, 730, 740, 746], "ζ = 1/2": [-108, -108, -70, -70, 32, 32, 63, 63, 69, 69, 74, 74, 87, 87, 96, 96, 99, 99, 107, 107, 109, 109, 116, 116, 119, 119, 126, 126, 143, 143, "…", 610, 610, 647, 647, 664, 664, 726, 726, 739, 739]}, "(0, ζ, 0)": {"ζ = 0": [-164, -157, -22, 0, 0, 0, 51, 59, 59, 67, 69, 70, 75, 87, 90, 98, 98, "…", 671, 704, 723, 746, 748], "ζ = 1/4*": [-122, -18, 25, 39, 46, 56, 66, 67, 72, 76, 77, 82, 85, 88, 93, "…", 666, 695, 710, 733, 735], "ζ = 1/2": [-89, -40, 62, 65, 70, 71, 71, 72, 80, 82, 85, 90, 90, 93, 93, "…", 685, 690, 692, 703, 704]}, "(0, 0, ζ)": {"ζ = 0": [-164, -157, -22, 0, 0, 0, 51, 59, 59, 67, 69, 70, 75, 87, 90, 98, 98, "…", 671, 704, 723, 746, 748], "ζ = 1/4*": [-162, -158, -31, 18, 22, 26, 43, 54, 66, 66, 69, 71, 72, 87, 90, "…", 668, 706, 719, 748, 748], "ζ = 1/2": [-160, -160, -33, -33, 41, 41, 46, 46, 65, 65, 75, 75, 79, 79, 93, 93, 95, 95, 104, 104, 113, 113, 119, 119, 125, 125, 134, 134, 141, 141, "…", 631, 631, 651, 651, 661, 661, 711, 711, 749, 749]}}, "density_of_states": {"bin_width_cm-1": 40, "percent_of_modes": [1, 6, 13, 13, 9, 5, 4, 8, 5, 6, 4, 3, 2, 2, 5, 3, 4, 2, 2], "percent_imaginary": 2.9}, "mean_frequency_cm-1": null, "zero_point_energy_meV_per_atom": null, "vibrational_entropy_J_per_K_mol_atoms": null, "isochoric_heat_capacity_J_per_K_mol_atoms": null}, "structure": {"cell": {"a": 7.058, "b": 5.542, "c": 10.857}, "sites": [["Sr", "4c", 0.0351, 0.25, 0.2062], ["Sr", "4c", 0.3136, 0.25, 0.9167], ["Ru", "4c", 0.3091, 0.25, 0.5638], ["O", "4a", 0, 0, 0], ["O", "4c", 0.2266, 0.25, 0.3971], ["O", "4c", 0.4657, 0.25, 0.6987], ["O", "8d", 0.1504, 0.0056, 0.6144]], "relaxed_in": "r²SCAN", "starting_structure": "a calculated one from the Alexandria database"}, "ground_state": {"method": "r²SCAN", "program": "our DFT code", "energy_above_hull_meV_per_atom": 14, "magnetic_order": "antiferromagnetic"}, "notes_on_the_results": {"notes": ["For the interpolation, each force constant is shared among its pair's periodic images, with weights that fall as the seventh power of their distance, and the shares are then adjusted to meet Born and Huang's conditions of rotational invariance and zero stress. That leaves the modes at the superlattice's own wavevectors as they were calculated.", "With so small a gap the electrons are smeared by 0.15 eV, as a metal's are, which can put some of them across it.", "The band gap in r²SCAN is too small for Born charges, so the LO–TO splitting is left out near Γ, and the top of each band of modes may be too low. So may the highest frequency, and any gap between the bands may be too wide or not be real.", "There are imaginary modes at 8 of the 8 wavevectors that were calculated. The lowest calculated mode is 164i cm⁻¹ at Γ. It has 77% of its kinetic energy on O and 18% on Ru, and moves the atoms mostly along b. O moves furthest. So the crystal would distort at 0 K, unless zero-point motion prevents it. Heat can make such a structure stable, which harmonic phonons can't show.", "The sums over the modes don't count as values, since they need every mode to be real. With every imaginary mode, which is 2.9% of all, taken as a real one of the same size, the sums over the zone give a mean frequency of 295 cm⁻¹, a zero-point energy of 54.8 meV per atom, and at 298 K an entropy of 25.5 and a heat capacity of 20.4 J/(K·mol of atoms). The lowest gap in the spectrum runs from 459 to 502 cm⁻¹.", "The forces are those of its calculated antiferromagnetic order at 0 K.", "The dispersion's lines are in the reciprocal axes of the conventional cell, and run from Γ up to the wave that doubles the primitive cell. A point with * is interpolated, which is least sure for the lowest branches, and can make a real mode imaginary, or an imaginary one real. The moments make some equivalent directions unlike. Each line is only one of those, and its indices don't say which. Without the LO–TO splitting, its longitudinal modes may be too low at ζ = 0, and any interpolated point is less sure. Only the lowest and the highest modes are listed, and … stands for the rest.", "The remaining notes are on the crystal's structure and ground state.", "In its magnetic order, a distortion shifts atoms by up to 0.01 Å, which is averaged out in the structure that is given.", "Without a U, the gap in r²SCAN of a compound with moments on an open d shell can be several times too narrow.", "The ground state leaves out spin–orbit coupling, which is strong on Ru, and can change or remove the moments, and with them the order and any gap."]}, "run_times": {"this_property": ["Our DFT code, r²SCAN single point, 226 runs (spin-polarised): from 2.5 min (64 atoms, 64 k-points) to 13 min (128 atoms, 32 k-points) on 16 vCPUs (AMD EPYC), summing to 27 h.", "phonopy, phonon spectrum and thermal properties from given force constants (32 atoms): 4 s on 4 vCPUs (Intel Xeon).", "phonopy, phonon spectrum and thermal properties from given force constants (32 atoms): 10 s on 1 vCPU (Intel Xeon).", "phonopy, phonon density of states from given force constants (32 atoms): 2 s on 1 vCPU (Intel Xeon).", "phonopy, phonon dispersion from given force constants (32 atoms): 1 s on 1 vCPU (Intel Xeon).", "Together these used 434 vCPU-hours."]}}